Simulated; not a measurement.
{"formula": "FeNi3Zn2", "space_group": "P4/mmm", "property": "Bader charges", "method": {"name": "r²SCAN, with Bader's analysis of the density", "program": "our DFT code", "known_error": "In our tests on over 100 crystals, our DFT code's and VASP's mean charges of an element differed by 0.01 e in the median, and by about 0.3 e at most, in perchlorates, where our DFT code's match a calculation with all the electrons."}, "notes": ["Sites are numbered by element in the order of the structure's list, and are given only where an element's atoms differ by 0.05 e or more.", "A Bader charge is not an oxidation state: in a salt it's usually smaller, and in an alloy it also counts how the atoms share the space.", "Our own script averages the atoms' charges, and gives any maximum of the density on a bond between two like atoms of a non-metal or metalloid to those atoms.", "Electrons between the atoms, as in an electride, count as an atom's unless the density has a maximum there.", "The remaining notes are on the crystal's structure and ground state.", "r²SCAN puts the magnetic metals Cr, Fe and Co too low in energy beside many of their compounds, so one that has been made can seem unstable, most of all where that element is among its competing phases.", "r²SCAN can give a metal moments that are too large, or that the real one lacks, and can choose the wrong order."], "caution": "The crystal's structure or ground state is in some doubt; see the notes after the results.", "values": {"mean_charges_e": {"Fe": 0.4, "Ni": -0.27, "Zn": 0.21}, "charges_of_unlike_sites_e": {"Ni1": -0.23, "Ni2": -0.3}, "mean_basin_volumes_Å3": {"Fe": 10.7, "Ni": 12.0, "Zn": 11.2}}, "structure": {"cell": {"a": 2.629, "c": 9.979}, "sites": [["Fe", "1a", 0, 0, 0], ["Ni", "1d", 0.5, 0.5, 0.5], ["Ni", "2h", 0.5, 0.5, 0.164], ["Zn", "2g", 0, 0, 0.334]], "relaxed_in": "r²SCAN", "starting_structure": "a calculated one from the Alexandria database"}, "ground_state": {"method": "r²SCAN", "program": "our DFT code", "energy_above_hull_meV_per_atom": 23, "magnetic_order": "antiferromagnetic", "kind_of_order_is_decided_in_this_method": false}, "notes_on_the_results": {"notes": ["The remaining notes are on the crystal's structure and ground state.", "The magnetic order is undecided, since the lowest states are too close to rank with confidence."]}, "run_times": {"this_property": ["Our DFT code, r²SCAN single point with Bader charges (12 atoms, 676 k-points, spin-polarised): 31 s on 16 vCPUs (AMD EPYC)."]}}